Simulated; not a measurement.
{"formula": "GePSe", "space_group": "Pnna", "property": "one free layer's structure and bands, and the energy to peel it off the crystal", "method": {"name": "r²SCAN+rVV10, with HSE06 for the gap that is marked so", "program": "dft", "known_error": "In our tests its exfoliation energies lay within the wide scatter of measurements for three crystals and 35% under the one measurement for a fourth, the gaps of 11 monolayers were on average a fifth narrower than tunnelling spectra give on a substrate (which itself narrows them), and the ionisation energies of three dichalcogenides were within 0.15 eV of the usual values on a substrate, so that with the narrow gaps their affinities came out 0.4 to 0.6 eV too large, while wide-gap BN's ionisation energy was 1.5 eV too small. Those tests were all without HSE06."}, "notes": ["X lies along the layer's a, and Y along its b.", "Here k is in the reciprocal vectors of the layer's cell.", "The layer's values leave out spin–orbit coupling.", "The shortest contact between the crystal's layers is Se–Se.", "The layer was relaxed with about 14 Å of vacuum between its images, keeping its symmetry, and wasn't tested for distortions or unstable vibrations. Its cell is converged to about 0.3% by its stress, with any steps made between relaxations in fixed cells.", "The space group and the ground state are the bulk crystal's, as are the sizes of the errors in the later notes, though their warnings about the method hold for the layer too.", "The remaining notes are on the crystal's structure and ground state.", "The gap in r²SCAN+rVV10 is typically 20 to 30% too narrow, by our tests."], "caution": "Some of these results are doubtful; see the notes after them.", "structure": {"free_layer": {"layer_group_in_its_standard_setting": "p2_122", "cell": {"a": 4.905, "b": 9.951, "gamma": 90.0}, "columns": ["element", "x", "y", "height_Å"], "atoms": [["Ge", 0.0, 0.5, -0.348], ["Ge", 0.4603, 0.75, 0.0], ["Ge", 0.5397, 0.25, 0.0], ["Ge", 0.0, 0.0, 0.348], ["P", 0.3338, 0.075, -1.2], ["P", 0.6662, 0.9251, -1.2], ["P", 0.3338, 0.425, 1.2], ["P", 0.6662, 0.5749, 1.2], ["Se", 0.1796, 0.667, -1.754], ["Se", 0.8204, 0.333, -1.754], ["Se", 0.1796, 0.833, 1.754], ["Se", 0.8204, 0.167, 1.754]], "relaxed_in": "r²SCAN+rVV10"}, "bulk_crystal": {"cell": {"a": 4.96, "b": 9.888, "c": 11.934}, "sites": [["Ge", "4c", 0.25, 0, 0.229], ["Ge", "4d", 0.7133, 0.25, 0.25], ["P", "8e", 0.0863, 0.5764, 0.856], ["Se", "8e", 0.0733, 0.6644, 0.393]], "relaxed_in": "r²SCAN+rVV10", "starting_structure": "a guess, made by putting other elements into another crystal's structure, and relaxing or resizing it with learned potentials"}}, "values": {"exfoliation_energy_meV_per_Å2": 17.0, "exfoliation_energy_meV_per_atom": 70, "layer_band_gap_eV": 2.07, "layer_gap_is_direct": null, "layer_least_direct_gap_eV": 2.09, "layer_least_direct_gap_at": "a point 0.4 of the way from Γ to X", "layer_band_gap_hse06_eV": 2.63, "layer_ionisation_energy_eV": 5.96, "layer_electron_affinity_eV": 3.89, "layer_magnetic_order": "none", "layer_thickness_between_outermost_nuclei_Å": 3.51, "layer_strain_when_freed_percent": {"least": -1.1, "greatest": 0.6}, "layer_spacing_in_the_crystal_Å": 5.97, "shortest_contact_between_layers_Å": 3.56}, "ground_state": {"method": "r²SCAN+rVV10", "program": "dft", "energy_above_hull_meV_per_atom": 0, "magnetic_order": "none"}, "notes_on_the_results": {"notes": ["The layer's gap comes out indirect, with its valence top at a point 0.6 of the way from Γ to X and its conduction bottom at a point near k = (0.2, 0.11), but by under 0.1 eV, too little for the method to settle.", "In HSE06, by the DFT code, at the same positions and without spin–orbit coupling, the layer's gap is 2.63 eV, direct or nearly so. The crystal's gap in HSE06 is 2.21 eV."]}, "run_times": {"this_property": ["r²SCAN+rVV10 single point, 6 runs (24 atoms, 45 k-points): 7 to 16 s each on 16 vCPUs, summing to 72 s.", "r²SCAN+rVV10 single point, 2 runs (12 atoms, 15 k-points, cell with vacuum): 10 to 11 s each on 4 vCPUs (AMD EPYC).", "r²SCAN+rVV10 relaxation in a fixed cell, 4 runs (12 atoms, 15 k-points, cell with vacuum): from 8 s (6 steps) to 11 s (5 steps) on 16 vCPUs (AMD EPYC), summing to 37 s.", "r²SCAN+rVV10 single point with band energies, 3 runs (12 atoms, 15 k-points, cell with vacuum): from 13 s (bands at 34 k-points) to 21 s (bands at 36 k-points) on 16 vCPUs (AMD EPYC), summing to 48 s.", "HSE06 single point with band energies, 2 runs (bands at 4 k-points): 16 s (24 atoms, 20 k-points) and 28 s (12 atoms, 8 k-points, cell with vacuum) on 32 vCPUs.", "Together these used 67 vCPU-minutes."]}}